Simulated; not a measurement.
{"film": "amorphous Y₂O₃", "guest": "W", "method": "Plane-wave PAW DFT in our DFT code, at Γ, in fixed periodic cells with one added atom of the guest. Many starts were proposed by a learned potential, and r²SCAN found every structure here, with a cutoff of 330 eV, coarse grids and a held total spin. Energies are single points at those structures, with a free spin and the program's search for lower electronic states, in r²SCAN, r²SCAN+rVV10 and PBEsol at 570 eV, and in HSE06 and DD-PBE0 at 510 eV. (The cutoffs are smooth, and the program's warnings quote their upper ends, 10% higher.) Another method may prefer another site, spin or path than r²SCAN's. DD-PBE0 is PBE0 with 1/ε∞ of exact exchange, here 0.26. A full shell with a wide gap was tested for a magnetic state only in r²SCAN. There is no spin–orbit coupling, and no thermal or zero-point term. A cell's highest filled and lowest empty Kohn–Sham levels are given where they lie at the guest, shifted for its images, which can put them outside the gap.", "cells": "The film is modelled by 6 periodic cells, with no surface, which were chosen from 12 for a low energy and a wide gap. First the learned potential PET-MAD-S 1.6 quenched them from the melt at a median rate of about 600 K/ps, with springs to keep hot anions from pairing. r²SCAN, in an earlier build of our DFT code, then aged each by keeping whichever of over 100 local disturbances lowered it, and r²SCAN+rVV10 relaxed it to zero stress. This record uses 1 of them. Cell 1 is left out, as its film partly crystallised during the searches.", "check_against_measurements": "We found no measured energy of solution or charge level to check these against. Ten ions' bonds in silica, two silicate glasses and As₂Se₃ were a mean of 3.7% from those in X-ray absorption, and mostly too long, which missed our mark of 3%. The measured ions have compensating charges nearby, which these lack, and six are in a glass of another composition.", "known_errors": "Cells scatter by a median 0.14 eV, and in 10 trials another seed's first search moved the stablest energy by a mean of 0.15 eV (each about 6% of a typical one), and at worst by 0.65 eV. In cells four times as large, 9 energies at charge +1 moved by a mean of 0.02 eV (about 1%), 16 at +2 by 0.10 eV (2%), and 10 at higher charges by 0.25 eV (5%), and at worst by 0.53 eV. About a tenth of charged sites have a potential that is centred away from the guest, and can be further off. VASP's r²SCAN, at the same structures, differed from 21 energies of solution by a mean of 0.04 eV (1.5%). A search twice as hard found a site over 0.1 eV lower for 16 of 81 charges, and ended that much higher for 3. Real films have rarer and deeper sites, and other defects, than a few small cells do, and their density may differ.", "film_alone": {"atoms_in_a_cell": {"O": 63, "Y": 42}, "density_g_per_cm3": 5.19, "r²SCAN_permittivity_at_Γ_as_a_median_of_three_cells": {"static": 17.87, "optical": 3.85}, "gap_at_Γ_eV": {"r²SCAN": 4.22, "r²SCAN+rVV10": 4.15, "PBEsol": 3.64, "HSE06": 5.21, "DD-PBE0": 6.03}}, "definitions": "An energy of solution is that of moving one atom from its own crystal (bcc W, relaxed in each semilocal method on a dense mesh), or from the vacuum, to the lowest site found in a cell. Any electrons go to or from the middle of that method's gap. A real contact sets another Fermi level, and each eV higher adds the charge × 1 eV, so a negative energy needn't mean that the metal dissolves. A charge is the whole cell's, and needn't be the guest's oxidation state. Its images are corrected by Kumagai and Oba's scheme. Charges from 0 to +6 were tried. A learned potential relaxed over 100 starts in a cell, in its voids and its bonds, and at each charge r²SCAN relaxed the lowest few and some others. In cell 2 r²SCAN also started from low sites found there for Mo. The guest replaces no atom, so a slow reaction with the film could end lower. A charge has values only if r²SCAN leaves no loose electron, hole or spin in the film in at least half of the cells, though the film's own bonds may take up or give a pair of electrons. A level under 0 or over the gap lies in a band. Two of the film's atoms count as bonded up to 0.33 Å over their covalent radii's sum, unless both are Si, Ge, B or P and they share two or more N, O or C neighbours. A bond is listed as broken or made only if their distance also changes by over 0.5 Å, and a metal's contacts with metals, Si or Ge aren't listed.", "references'_moments_μB": {"the_free_atom": 6.0}, "methods_agree_on": {"the_sign_from_its_crystal": false, "the_sign_from_the_free_atom": true}, "doubts": ["Some of these results are doubtful; see the notes after them."], "notes_on_the_results": {"doubts": ["The search found the cell lower at mid-gap at charge +3 and +4, which has no value."]}, "run_times": ["the guest's starting places, by geometry alone: 5 s on 4 vCPUs (AMD EPYC 9755).", "relaxations with a learned potential, and not DFT, 14 runs (106 atoms): 3 to 17 s each on one shared H100.", "relaxations at each charge, in r²SCAN at the searches' cutoff, in our DFT code (106 atoms): 375 s on one H100.", "relaxations at each charge, in r²SCAN at the searches' cutoff, in our DFT code, 8 runs (106 atoms): 42 to 10,755 s each on 4 vCPUs (AMD EPYC, AMD EPYC 9755).", "single points in r²SCAN, then r²SCAN+rVV10, then PBEsol, with the search for lower states, in our DFT code, 8 runs (105 to 106 atoms): 120 to 588 s each on 8 vCPUs (AMD EPYC, AMD EPYC 9755).", "single points in HSE06, then DD-PBE0, with the search for lower states, in our DFT code (105 atoms): 14 s on one H200.", "relaxations of the film with the guest taken out, in r²SCAN at the searches' cutoff, in our DFT code (105 atoms): 1,472 s on 4 vCPUs (AMD EPYC 9755).", "single points in r²SCAN, with the search for lower states, in our DFT code, 2 runs (105 atoms): 83 to 560 s each on 8 vCPUs (AMD EPYC 9755).", "single points in HSE06, then DD-PBE0, with the search for lower states, in our DFT code, 7 runs (106 atoms): 16 to 41 s each on one H100.", "the free atom in r²SCAN, in our DFT code (1 atoms): 44 s on 8 vCPUs (AMD EPYC).", "the free atom in r²SCAN+rVV10, in our DFT code (1 atoms): 45 s on 8 vCPUs (AMD EPYC).", "the free atom in PBEsol, in our DFT code (1 atoms): 18 s on 8 vCPUs (AMD EPYC).", "the free atom in HSE06, in our DFT code (1 atoms): 46 s on 8 vCPUs (AMD EPYC).", "the free atom in DD-PBE0, in our DFT code (1 atoms): 68 s on 8 vCPUs (AMD EPYC 9755).", "the guest's own crystal, relaxed in r²SCAN, in our DFT code (1 atoms): 10 s on 8 vCPUs (AMD EPYC).", "the guest's own crystal, relaxed in r²SCAN+rVV10, in our DFT code (1 atoms): 9 s on 8 vCPUs (AMD EPYC).", "the guest's own crystal, relaxed in PBEsol, in our DFT code (1 atoms): 8 s on 8 vCPUs (AMD EPYC)."]}